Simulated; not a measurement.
{"formula": "PbBiInCl6", "space_group": "P-31c", "property": "spin–orbit splittings at the band edges", "method": {"name": "r²SCAN with spin–orbit coupling", "program": "dft", "known_error": "In our tests on 11 semiconductors with no atom heavier than tellurium, r²SCAN's split-off energies were typically 5% under the measured ones (in Carrier and Wei, arXiv:cond-mat/0403409), while its gaps are usually too narrow, and its spin splittings have had only one test against measurement (Sakano et al., arXiv:1205.3005)."}, "notes": ["The bands, and so the gap, were made self-consistent with spin–orbit coupling, with no atom moved.", "The crystal has an inversion, which with time reversal keeps every level twofold, so no band's spins are split.", "The remaining notes are on the crystal's structure and ground state.", "Without spin–orbit coupling, the gap in r²SCAN+rVV10 of a compound of Pb, Bi or Po can be far wider than the real one, as it is in PbTe and Bi₂Te₃.", "With spin–orbit coupling a gap in r²SCAN+rVV10 is usually too narrow, so it needn't be nearer the real one than the gap without."], "values": {"r²SCAN_gap_without_the_coupling_eV": 2.46, "r²SCAN_gap_with_the_coupling_eV": 1.66, "valence_top_at": "Γ", "conduction_bottom_at": "Γ", "valence_spin_splitting_meV": 0, "valence_spin_splitting_coefficient_α_eV_Å": 0, "conduction_spin_splitting_meV": 0, "conduction_spin_splitting_coefficient_α_eV_Å": 0}, "structure": {"cell": {"a": 7.306, "c": 12.805}, "sites": [["Pb", "2c", "1/3", "2/3", 0.25], ["Bi", "2d", "2/3", "1/3", 0.25], ["In", "2b", 0, 0, 0], ["Cl", "12i", 0.0181, 0.3731, 0.6275]], "relaxed_in": "r²SCAN+rVV10", "starting_structure": "a calculated one from the Alexandria database"}, "ground_state": {"method": "r²SCAN+rVV10", "program": "dft", "energy_above_hull_meV_per_atom": 110, "magnetic_order": "none"}, "notes_on_the_results": {"notes": ["Without the coupling, neither edge is a threefold level that lies clear of the other bands, so no split-off energy is given."]}, "run_times": {"this_property": ["r²SCAN single point, 2 runs (18 atoms): 16 s (32 k-points) and 21 s (75 k-points) on 4 vCPUs (Intel Xeon).", "r²SCAN single point with band energies (18 atoms, 32 k-points, bands at 24 k-points): 15 s on 16 vCPUs (Intel Xeon).", "r²SCAN single point with band energies (18 atoms, 32 k-points, bands at 3 k-points): 18 s on 4 vCPUs (Intel Xeon).", "r²SCAN+SOC single point with band energies (18 atoms, 32 k-points, with a search for the band edges over many further k-points): 23 s on 16 vCPUs (Intel Xeon).", "Together these used 14 vCPU-minutes."]}}